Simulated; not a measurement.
{"material": "amorphous Sb₉Te₅₄Se₃₇", "family": "infrared chalcogenide glasses", "design": {"base": "Te", "second": "Se", "second_percent": 37, "third": "Sb", "third_percent": 9, "fourth": null, "fourth_percent": 0}, "nominal_atomic_percent": {"Sb": 9.0, "Se": 37.0, "Te": 54.0}, "method": "One cell of this glass. A learned potential (a NEP) made a melt of about 99 atoms at 1400 K. The DFT code then cooled it on r²SCAN+rVV10's own forces, from 1200 to 300 K at 14 K/ps under 0.3 GPa, at Γ, with large-core PAW datasets, a cutoff of 300 eV, a smearing of 0.15 eV, steps of 10 fs and a loose convergence of the electrons. It then relaxed the atoms and the volume at 0 K, with its usual datasets. One cell's values scatter about the glass's. The load was chosen to bring six trial glasses near their measured densities when a learned potential cooled them. So fast a quench leaves more disorder than a real glass has, and the composition may really crystallise or unmix. The DFT code calculated the cells in r²SCAN+rVV10 at Γ, without spin. A cell counts as relaxed if no force is over 0.15 eV/Å. A learned potential proposes how the ions follow a strain or a field, and directions in which it slides are pinned. That can leave one cell's modulus a fifth too high. The moduli are Voigt's averages, an upper bound. Neighbours are counted within 0.4 Å of the sum of their covalent radii but not across four-membered rings, and their means are over the atoms. The mean bond length averages each kind of bond's median. The formation energy is from the elements' crystals, in the same build and at the same cutoff but on their own k-meshes, with no correction. The electrons' responses are plain r²SCAN's. ε∞ and the Born charges are by perturbation theory, on a shifted 2×2×2 mesh. The spectrum is the DFT code's, of independent electrons on a 2×2×2 mesh, with the empty bands raised by HSE06's shift. Tauc's line is fitted where α is 100,000 to 400,000 per cm. The index is at 1550 nm, from that spectrum alone. The index leaves out the defects' absorption, below the Tauc gap or under 0.25 eV in r²SCAN. From that cut up to the foot of the range of Tauc's fit, or to 0.2 eV above the cut if that is higher, ε₂ is capped by a curve of Tauc's form, (1 − cut/E)², which is scaled to meet the spectrum there, so that ε₂ falls to zero with no step. That shape is a choice. The cut, and the share of ε₂ that the cap keeps, are the whole glass's. A nearly gapless cell's index can be a fifth from the others'. In plain r²SCAN this cell's gap is 0.72 eV at Γ, but 0.56 eV on the spectrum's mesh, so a gap at Γ overstates its band gap.", "check_against_measurements": "None of these values has been checked against measurements.", "atoms_in_the_cell": {"Sb": 10, "Se": 37, "Te": 55}, "density_g_per_cm3": 5.32, "youngs_modulus_gpa": null, "mean_coordination": 2.235, "mean_bond_length_angstrom": 2.668, "formation_energy_ev_per_atom": 0.033, "static_dielectric_constant": 28.079, "refractive_index": 3.951, "tauc_gap_ev": 0.83, "bulk_modulus_gpa": null, "shear_modulus_gpa": null, "electronic_dielectric_constant": 14.153, "hse06_gap_between_levels_at_gamma_ev": 0.983, "failures": [], "structure_relaxed_by_dft": {"cubic_cell_side_angstrom": 15.158, "positions_angstrom": {"Sb": [[3.092, 10.548, 6.249], [13.228, 14.431, 9.937], [5.803, 12.958, 8.638], [1.485, 14.659, 11.873], [14.886, 6.018, 13.683], [9.897, 14.14, 7.095], [9.002, 9.056, 14.469], [9.204, 11.251, 9.386], [15.045, 10.278, 10.262], [5.177, 8.655, 3.892]], "Se": [[8.283, 6.464, 1.928], [14.817, 12.843, 12.402], [3.468, 11.114, 13.078], [5.237, 4.448, 0.695], [6.3, 9.109, 14.448], [12.074, 14.221, 1.985], [12.204, 0.843, 8.039], [7.416, 8.172, 5.19], [13.546, 5.817, 7.874], [14.684, 4.409, 0.754], [13.773, 13.732, 14.368], [7.721, 1.492, 12.666], [2.662, 12.998, 10.192], [14.474, 12.72, 8.295], [13.482, 14.381, 5.551], [13.905, 9.766, 14.409], [12.667, 5.703, 10.082], [0.109, 0.892, 10.181], [7.964, 1.159, 5.319], [2.175, 13.557, 0.184], [4.589, 10.603, 8.438], [8.349, 11.733, 4.0], [10.664, 0.378, 13.532], [11.313, 12.423, 8.435], [8.635, 13.284, 10.943], [9.261, 11.475, 0.365], [0.543, 6.794, 8.06], [0.442, 3.998, 12.188], [3.386, 8.015, 5.746], [5.091, 11.221, 4.615], [15.042, 5.816, 4.453], [2.539, 6.781, 2.085], [12.997, 3.459, 10.707], [8.858, 9.667, 11.975], [7.919, 12.053, 7.212], [4.735, 14.106, 6.59], [12.383, 6.242, 13.295]], "Te": [[9.016, 6.615, 9.147], [0.731, 0.38, 0.902], [6.27, 5.231, 2.907], [1.113, 2.653, 6.82], [3.424, 12.645, 2.377], [11.701, 3.73, 5.805], [5.947, 6.157, 12.267], [14.368, 11.827, 2.994], [2.785, 3.899, 5.076], [11.436, 4.418, 15.128], [9.868, 15.112, 0.846], [13.067, 0.989, 13.897], [9.98, 5.096, 3.918], [10.912, 2.115, 9.992], [2.018, 9.138, 13.565], [8.246, 0.016, 9.275], [10.109, 2.75, 2.203], [5.511, 1.284, 11.396], [12.069, 0.83, 3.99], [6.064, 10.452, 12.366], [12.453, 9.974, 1.345], [2.763, 10.011, 1.836], [3.841, 2.531, 13.179], [3.778, 6.42, 15.059], [4.994, 8.007, 10.625], [4.279, 4.624, 8.943], [2.653, 2.292, 1.487], [6.176, 13.531, 13.748], [8.711, 3.708, 11.808], [13.887, 3.36, 4.178], [12.386, 9.316, 10.438], [8.875, 5.024, 14.231], [0.732, 9.668, 3.703], [10.907, 9.761, 6.131], [8.433, 4.132, 7.883], [6.942, 8.216, 8.479], [0.612, 13.872, 4.538], [7.382, 14.905, 3.259], [6.054, 4.647, 6.596], [14.95, 6.592, 2.032], [11.683, 7.168, 2.516], [3.193, 2.13, 8.675], [0.084, 9.268, 7.61], [1.698, 13.6, 7.861], [12.658, 8.004, 4.992], [4.026, 1.761, 3.918], [6.887, 12.274, 0.947], [7.051, 1.602, 1.163], [2.903, 4.871, 11.828], [1.216, 7.903, 11.195], [11.731, 10.289, 12.961], [8.303, 9.261, 3.04], [10.878, 11.902, 4.384], [4.728, 0.267, 0.257], [5.698, 1.473, 6.722]]}}, "notes_on_the_results": {"why_null": "Values of youngs_modulus_gpa, bulk_modulus_gpa and shear_modulus_gpa that aren't known to be sound are left out."}, "run_times": ["melt and quench on a learned NEP in LAMMPS, and an anneal on PET-MAD-S 1.6, of which only 4 hot melts are used here, 6 runs (96 to 102 atoms): 978 to 1,250 s each on 4 vCPUs (AMD EPYC, Intel Xeon).", "r²SCAN+rVV10 dynamics in the DFT code, for one of a quench's four stages, 16 runs (96 to 102 atoms): 193 to 293 s each on one H100.", "r²SCAN+rVV10 relaxation, 4 runs (96 to 102 atoms): 129 to 900 s each on 8 vCPUs (AMD EPYC, Intel Xeon).", "r²SCAN optical spectrum and HSE06 levels in the DFT code, 4 runs (96 to 102 atoms): 143 to 382 s each on 16 vCPUs (AMD EPYC, Intel Xeon).", "r²SCAN+rVV10 elastic constants in the DFT code, with the ions' moves proposed by the learned potential PET-MAD-S 1.6, 4 runs (96 to 102 atoms): 275 to 472 s each on 16 vCPUs (AMD EPYC, Intel Xeon).", "r²SCAN response to a field in the DFT code, 2 runs (96 to 102 atoms): 33 to 35 s each on one H100.", "r²SCAN+rVV10 force constants in the DFT code, along moves proposed by the learned potential PET-MAD-S 1.6, 2 runs (96 to 102 atoms): 151 to 326 s each on 16 vCPUs (Intel Xeon)."]}